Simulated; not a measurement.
{"formula": "Sc4Si3", "space_group": "I-43d", "property": "optical response and colour of a metal", "method": {"name": "r²SCAN", "program": "dft", "known_error": "In our tests on 21 metals, its reflectance near 633 nm missed the measured one by 4 percentage points in the median, but by 19 to 28 in copper, TiN and AuAl₂, and in an earlier test by 38 in VN."}, "notes": ["The spectrum is that of independent particles, without local fields or spin–orbit coupling. The free electrons' damping isn't calculated, but taken as 0.1 eV. The transitions between bands are smeared by 0.1 eV, and their lifetimes, which would smooth peaks and dips, are left out.", "A reflectance is a flat surface's at normal incidence, and the colour is that of its mirror reflection in daylight. They and ε are means over polarisations. The film is free-standing and has that mean ε, and the sunlight is AM1.5G. The sphere is far smaller than the wavelength, and a value for a range is a mean over photon energy."], "caution": "Some of these results are doubtful; see the notes after them.", "structure": {"cell": {"a": 8.189}, "sites": [["Sc", "16c", 0.0691, 0.0691, 0.0691], ["Si", "12a", 0.375, 0, 0.25]], "relaxed_in": "r²SCAN", "starting_structure": "a calculated one from the Open Quantum Materials Database"}, "values": {"unscreened_plasma_energy_of_free_electrons_eV": null, "lowest_plasmon_eV": null, "interband_onset_eV": null, "reflectance_percent": {"450 nm": 45, "550 nm": 48, "633 nm": 49, "650 nm": 50}, "permittivity_at_633_nm": {"ε1": 2.4, "ε2": 17}, "interband_ε2": {"0.5 eV": 25, "0.75 eV": 34, "1 eV": 44, "1.25 eV": 34, "1.5 eV": 23, "2 eV": 17, "3 eV": 14, "5 eV": 6.9}, "colour_CIELAB": {"L*": 75, "a*": -1, "b*": 4, "C*": 4}, "sunlight_absorbed_by_an_opaque_piece_percent": 47, "daylight_through_a_10_nm_film_percent": 27, "absorption_of_a_small_sphere_in_water_um2_per_um3": {"400 to 700 nm": 16, "700 to 1350 nm": 4.9}, "mean_interband_ε2_from_800_to_2500_nm": 33}, "ground_state": {"method": "r²SCAN", "program": "dft", "energy_above_hull_meV_per_atom": 63, "magnetic_order": "none"}, "notes_on_the_results": {"notes": ["In this method it is a semimetal, whose few free carriers depend on how the Fermi level is smeared. Their plasma energy comes out about 1.0 eV, which is too rough to count as a value, and the plasmon gets none either.", "Up to 8 eV, the mean ε₂ of the transitions between bands has local peaks of 45 at 1.0 eV and 9.4 at 5.8 eV. It is already over 1 at 0.3 eV, the lowest energy that is looked at, so no onset is given.", "The absorption of a small sphere of it in water has no strong, clear peak between 0.5 and 5 eV, but rises to 62 μm² per μm³ by 5 eV. The sphere's plasmon needs ε₁ near −3.5 and a small ε₂."]}, "run_times": {"this_property": ["r²SCAN single point with independent-particle optics (14 atoms, 6×6×6 k-mesh, 120 empty bands): 14 min on 4 vCPUs (AMD EPYC)."]}}